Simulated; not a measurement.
{"molecule": "BBr3(NCMe)", "what": "The cross section and rate for the ionisation of (acetonitrile)tribromoboron by electrons, with its polarisability, in the gas", "formula": "C2H3BBr3N", "ligands": {"NCMe": "acetonitrile"}, "about": "Each species is calculated as one molecule in vacuum, in its lowest form found. Molecules are chosen to fill series, and some have never been made.", "series": ["The ions of MBr3(NCMe), in the gas", "The ions of B(NCMe)X3, in the gas", "The ions of BBr3L (L neutral), in the gas"], "method": {"structure": "The lowest form found of the neutral, a singlet, from starts that the learned potential OrbMol-v2 proposed. It was relaxed in ωB97X-D3(BJ), in PySCF.", "cross_section": "The binary-encounter-Bethe (BEB) model of Kim and Rudd (Phys. Rev. A 50, 3954), a formula with no fitted constant, on the binding and kinetic energies of Hartree–Fock orbitals from PySCF 2.15.1. Those are in def2-TZVP. The level with the largest share (94%) of the orbital that ωB97X-D3(BJ)'s ion lacks is moved to ωB97M-V's vertical ionisation energy, as is any that lies above that, and the others keep Hartree–Fock's energies, which are often too deep. The rates depend strongly on those levels, so they're rougher than the peak. It's the total over all the ions that a collision gives, but leaves out excitation followed by autoionisation. Orbitals of like energies are listed together. Atoms beyond Ne have that basis uncontracted, and SBKJC core potentials, after Huo and Kim (Chem. Phys. Lett. 319, 576). Ionisation from those cores is left out.", "on_G₀W₀'s_levels": "The same sum, on ωB97X-D3(BJ)'s orbitals in that basis, with their binding energies from PySCF's G₀W₀ (density-fitted, by analytic continuation), and with no level moved. Each estimates a band of the photoelectron spectrum, without spin–orbit coupling, though beyond about 20 eV a real band often breaks up into satellites. Levels that DFT puts deeper than 40 eV only keep DFT's energies, and are marked so. A level's make-up is Löwdin's, in the free atoms' orbitals.", "dipole_and_polarisability": "ωB97M-V without its VV10 term, in PySCF, with all electrons in x2c-TZVPPall and diffuse functions. The polarisability is the electronic part alone, from the dipole in small static fields."}, "checks_against_measurements": ["On 13 measured peak cross sections of main-group molecules (etchants, CO2 and halides of Si, Ga, Ge and Sn), BEB on Hartree–Fock's levels is off by a mean of 1.54 Å² (20.6%), and it misses the limits that were set beforehand (20% in values, 50% in their differences, and 85% of those with the right sign). Its mean signed error is -9.8%, and its largest is 3.71 Å². Its differences between related molecules are 38% off, and 10 of the 11 that are clearly not zero have the right sign. On those 13, BEB on G₀W₀'s levels is off by 22.7%, and misses the limits too. On 7 more (alcohols, oxides of nitrogen and C2H2), which are too few to judge, the two are off by 12.5% and 20.6%, or 16.1% and 19.5% with a rough value for SiMe4.", "The rates, and the cross sections away from the peak, aren't checked.", "On 240 measured photoelectron bands up to 20 eV, of 50 small closed-shell molecules with no metal (matched in order), G₀W₀ is off by a mean of 0.24 eV (1.6%) and at most 1.0 eV, which passes the limit of 3% that was set beforehand. On 58 measured first bands of closed shells, many with heavy atoms, G₀W₀ is off by a mean of 0.15 eV (1.3%) and at most 0.5 eV, which passes the limit of 3% that was set beforehand. Radicals' aren't checked.", "On 16 measured polarisabilities (of hydrides, halides, three metallocenes and OsO4), ωB97M-V is off by a mean of 0.31 Å³ (3.6%), which passes the limit of 6% that was set beforehand, as do its trends. It had no case like this one, so this counts as unchecked."], "vertical_ionisation_energy_eV": {"ωB97M-V": 9.23, "PBE0-D3(BJ)": 8.85, "r²SCAN-D4": 8.68, "B2GP-PLYP-D3(BJ)": 9.09, "CCSD(T)": 9.33}, "Hartree–Fock_orbitals_[binding_eV,kinetic_eV,electrons]": [[9.8, 19.8, 2, "moved to the ionisation energy"], [10.2, 19.4, 4], [11.0, 19.3, 6], [13.1, 21.6, 4], [15.7, 24.6, 2], [16.2, 35.3, 4], [19.0, 28.0, 4], [20.3, 38.5, 2], [23.4, 44.8, 2], [27.1, 13.8, 4], [28.7, 16.6, 2], [30.4, 38.0, 2], [36.8, 61.2, 2], [210.4, 297.0, 2], [309.4, 435.8, 4], [426.8, 601.8, 2]], "BEB_cross_section_Å²": {"10 eV": 0.162, "12 eV": 1.6, "15 eV": 4.61, "20 eV": 9.19, "30 eV": 15.1, "50 eV": 19.5, "70 eV": 20.0, "100 eV": 18.9, "200 eV": 14.4, "500 eV": 8.19, "1000 eV": 4.9}, "its_peak": {"eV": 65, "Å²": 20.0}, "BEB_rate_coefficient_for_Maxwellian_electrons_m³_per_s": {"kT = 2 eV": {"value": 7.8e-16, "with_the_methods'_highest_and_lowest_ionisation_energies": [7.6e-16, 8.9e-16]}, "kT = 3 eV": {"value": 5.8e-15, "with_the_methods'_highest_and_lowest_ionisation_energies": [5.8e-15, 6.3e-15]}, "kT = 5 eV": {"value": 3.4e-14, "with_the_methods'_highest_and_lowest_ionisation_energies": [3.4e-14, 3.6e-14]}, "kT = 10 eV": {"value": 1.6e-13, "with_the_methods'_highest_and_lowest_ionisation_energies": [1.6e-13, 1.6e-13]}}, "on_G₀W₀'s_levels": {"G₀W₀_levels_[binding_eV,kinetic_eV,electrons,make-up]": [[9.3, 20.0, 2, "100% Br 4p"], [9.7, 19.6, 4, "99% Br 4p"], [10.3, 18.8, 4, "98% Br 4p"], [10.4, 21.1, 2, "91% Br 4p"], [12.4, 22.4, 4, "65% Br 4p"], [14.5, 25.5, 2, "56% Br 4p"], [15.3, 36.0, 4, "43% N 2p, 30% C 2p"], [17.9, 29.0, 4, "61% C 2p, 21% H 1s"], [18.7, 39.1, 2, "58% C 2p"], [20.6, 45.0, 2, "44% N 2p"], [23.1, 14.1, 4, "82% Br 4s"], [24.5, 17.1, 2, "67% Br 4s"], [26.8, 38.9, 2, "48% C 2s, 22% C 2p"], [31.7, 62.2, 2, "45% N 2s, 25% C 2s"], [189.6, 296.7, 2, "100% B 1s", "DFT's"], [283.1, 435.3, 4, "99% C 1s", "DFT's"], [395.3, 601.1, 2, "99% N 1s", "DFT's"]], "BEB_cross_section_Å²": {"10 eV": 0.242, "12 eV": 2.2, "15 eV": 5.61, "20 eV": 10.7, "30 eV": 17.3, "50 eV": 21.8, "70 eV": 22.1, "100 eV": 20.8, "200 eV": 15.7, "500 eV": 8.88, "1000 eV": 5.3}, "its_peak": {"eV": 63, "Å²": 22.2}, "BEB_rate_coefficient_for_Maxwellian_electrons_m³_per_s": {"kT = 2 eV": 1e-15, "kT = 3 eV": 7.2e-15, "kT = 5 eV": 4.1e-14, "kT = 10 eV": 1.8e-13}, "agreement": "Its first level, at 9.30 eV, is within 1% of ωB97M-V's vertical ionisation energy without its spin–orbit shift. Its peak is 11% above that on Hartree–Fock's levels, and its rate at kT = 3 eV is 24% above theirs."}, "in_ωB97M-V": {"dipole_moment_D": 9.51, "mean_polarisability_Å³": 16.8}, "atoms_in_ωB97X-D3(BJ)_Å": "B 0.000 0.000 0.000; Br -1.434 -1.126 0.781; Br -0.652 1.760 -0.641; Br 1.603 0.137 1.160; C 1.264 -2.028 -3.410; C 0.824 -1.321 -2.222; N 0.479 -0.766 -1.290; H 1.041 -1.423 -4.290; H 2.339 -2.203 -3.344; H 0.737 -2.982 -3.474", "run_times": ["ωB97X-D3(BJ) relaxations of a neutral species, with its vibrations, and its single points in four functionals and with spin–orbit coupling, and its ions at that structure, its Hartree–Fock orbitals and its dipole in small fields, in PySCF (10 atoms): 1,209 s on 8 vCPUs (AMD EPYC).", "ωB97X-D3(BJ) single points of a neutral and its cation, with the neutral's Hartree–Fock orbitals and G0W0 levels, in PySCF (10 atoms): 309 s on 8 vCPUs (AMD EPYC)."]}